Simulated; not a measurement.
{"formula": "Gd(OH)2Cl", "space_group": "P2_1/m", "property": "orbital make-up of the electronic states", "method": {"name": "r²SCAN, with Löwdin's projections of the states", "program": "our DFT code", "known_error": "In our tests on 61 crystals, our DFT code and VASP agreed within 0.05 eV on a centre and 1 point on a share nine times in ten, but another choice of orbitals often changes a share by 10 to 60% of itself, and typically moves a centre by 0.1 eV, or by 0.3 for an early metal's d and 0.7 for a metal's p."}, "notes": ["Our DFT code projects the states on free atoms' orbitals, made orthogonal by Löwdin's method, and our own script averages over energy, so counts and shares are approximate.", "A shell's centre is the mean energy of the middle 80% of its filled states, over all its element's atoms, and its marks are the means around their 10% and 90% points. Its count includes its share of the bonds, so a formally empty shell has one too.", "What a shell has below the lowest energy that is counted, as in the 2s bands of N, O and F, is left out, so its count can be short.", "r²SCAN puts Gd's filled 4f states about 3 eV too high, and its empty ones too low.", "Energies are from the valence-band top, and states are counted down to −12 eV. A shell may have gaps between its marks, so its centre is a mean and needn't be a level. Weight in a distant band can pull a mark far out, and the centre too.", "The shares of the highest filled and the lowest empty state are means over any states that are degenerate with them. Those within 0.3 eV can differ, since a flatter band nearby can outweigh that state.", "The rest of the states lies in shells that aren't named, such as most elements' outer s, or in no orbital, as between the atoms. Most metals' empty p shells aren't projected on, so their neighbours' counts and shares take in part of that weight.", "The d shell of Gd is wide enough to take in part of the neighbours' states, so its weight in the filled states can be too high.", "These states are calculated without spin–orbit coupling, which would split Gd 4f.", "The remaining notes are on the crystal's structure and ground state.", "The gap in r²SCAN is typically 20 to 30% too narrow, by our tests.", "r²SCAN can choose the wrong magnetic order, or give one to a crystal that really has none."], "structure": {"cell": {"a": 6.163, "b": 3.747, "c": 6.72, "beta": 110.95}, "sites": [["Gd", "2e", 0.1983, 0.25, 0.3741], ["O", "2e", 0.0652, 0.25, 0.6629], ["O", "2e", 0.6016, 0.25, 0.4158], ["H", "2e", 0.181, 0.25, 0.805], ["H", "2e", 0.6164, 0.25, 0.2775], ["Cl", "2e", 0.7435, 0.25, 0.9369]], "relaxed_in": "r²SCAN", "starting_structure": "a measured one from the Crystallography Open Database"}, "values": {"filled_shells": {"Gd 5d": {"electrons_per_atom": 1.1, "centre_eV": -2.55, "lower_mark_eV": -5.4, "upper_mark_eV": -1.0}, "Gd 4f": {"electrons_per_atom": 7.1, "centre_eV": -2.47, "lower_mark_eV": -2.7, "upper_mark_eV": -1.9}, "O 2p": {"electrons_per_atom": 4.9, "centre_eV": -2.55, "lower_mark_eV": -5.5, "upper_mark_eV": -0.6}, "H 1s": {"electrons_per_atom": 0.3, "centre_eV": -5.29, "lower_mark_eV": -5.8, "upper_mark_eV": -3.7}, "Cl 3p": {"electrons_per_atom": 5.5, "centre_eV": -1.37, "lower_mark_eV": -2.6, "upper_mark_eV": -0.4}}, "shares_within_0.3_eV_of_the_valence_band_top_percent": {"Cl 3p": 56, "O 2p": 41, "Gd 4f": 1, "Gd 5d": 1, "the rest": 1}, "shares_within_0.3_eV_of_the_conduction_band_bottom_percent": {"Gd 4f": 98, "Gd 5d": 1, "the rest": 1}, "shares_of_the_highest_filled_state_percent": {"Cl 3p": 66, "O 2p": 32, "the rest": 1}, "shares_of_the_lowest_empty_state_percent": {"Gd 4f": 96, "Gd 5d": 2, "the rest": 1}}, "ground_state": {"method": "r²SCAN", "program": "our DFT code", "energy_above_hull_meV_per_atom": 0, "magnetic_order": "antiferromagnetic"}, "run_times": {"this_property": ["Our DFT code, r²SCAN single point with density of states (24 atoms, 80 k-points, 810-point k-mesh for the density of states, spin-polarised): 2.5 min on 16 vCPUs (Intel Xeon)."]}}